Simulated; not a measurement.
{"material": "amorphous Si₇₃Zr₁₂Ti₉B₆ oxide", "nominal_atomic_percent": {"B": 2.02, "O": 66.33, "Si": 24.58, "Ti": 3.03, "Zr": 4.04}, "how_its_cells_were_made": "The learned potential PET-MAD-S 1.6 cooled 6 melts of about 100 atoms (starting temperature 4200 to 4500 K) at 110 to 120 K/ps, with its pressure corrected to DFT's, to 45% of their starting temperature, and then to 300 K in a few ps. VASP, in r²SCAN+rVV10 without spin, then relaxed each glass's atoms and volume at 0 K. Springs kept the hot anions from pairing. So fast a quench leaves more disorder than a real glass has, and the composition may really crystallise or unmix.", "cells": 6, "density": {"method": "The volume that VASP's r²SCAN+rVV10 gave after the learned potential's quench.", "known_error": "It was 4% from the measured density (root mean square) in 45 oxide glasses and dense films.", "g_per_cm3": 2.62}, "thermal_conductivity": {"method": "Calculated by the harmonic theory of Allen and Feldman, in r²SCAN+rVV10 without spin, by our plane-wave PAW DFT code. That relaxed each cell's atoms again at its volume, to 0.003 eV/Å, and found its force constants by perturbation theory, at 500 eV and Γ. They were interpolated to 4×4×4 wavevectors, with the long-ranged forces of the Born charges. A mode's diffusivity sums its couplings to the others by the heat flux, and we gave that sum's delta function a Gaussian's standard deviation of 1.4 to 1.5 meV, which is four spacings of the lower half of the modes. The modes have Bose–Einstein statistics, and the structure is frozen at every temperature. Anharmonicity, the long free paths of sound waves, any electrons' heat and a film's interfaces are left out.", "known_error": "It usually reads low, and it failed its check on films. For about 55 bulk oxide glasses at room temperature, it gave a median 0.8 of the measured value, and 0.65 to 1.1 for eight in ten. About a quarter of those were measured as diffusivities, which we multiplied by our own heat capacities. For 19 oxide and nitride films the median was 0.8 too, but that range was 0.5 to 1.6, and it predicted the changes between one laboratory's films no better than assuming none. In–Zn and In–Ga–Zn oxides read 0.45 to 0.75, and no oxide of Hf or Zr could be checked. Other temperatures are nearly unchecked, and the cold values can be much lower still, as Si₃N₄'s was at 100 K.", "numerical_tests": "In tests on three to fourteen oxide cells each, other k-points, a higher cutoff or HSE06 moved the value at 300 K by under 2%. Twice the atoms moved Al₂O₃'s by 2%, and SiO₂'s by −1 ± 8%. VASP's force constants, with our own sum, agreed within 3% in two cells.", "cautions": ["Some of these results are doubtful; see the notes after them."], "at_300_k_w_per_m_k": 0.787, "its_standard_error_over_the_cells": 0.01, "by_cell_at_300_k_w_per_m_k": {"1": 0.787, "2": 0.783, "3": 0.818, "4": 0.82, "5": 0.769, "6": 0.746}, "thermal_diffusivity_at_300_k_mm2_per_s": 0.446, "by_temperature_w_per_m_k": {"100 K": 0.424, "150 K": 0.566, "200 K": 0.663, "250 K": 0.733, "300 K": 0.787, "400 K": 0.863, "500 K": 0.911, "600 K": 0.943}, "notes_on_the_results": {"cautions": ["In cell 3, some interpolated modes away from Γ are imaginary, and are left out."]}}, "minimum_thermal_conductivity": {"method": "Cahill and Pohl's formula, for comparison, with the speeds of sound from Voigt's averages of VASP's r²SCAN+rVV10 elastic constants. For those a learned potential proposed how the ions follow a strain.", "known_error": "For about 75 oxides and nitrides, the value at 300 K was a median 1.0 times the measured one, and 0.7 to 1.6 for eight in ten. Such cells' Young's moduli average about a fifth under the measured ones, so the speeds are probably a tenth low.", "longitudinal_and_transverse_speeds_km_per_s": [5.21, 3.08], "at_300_k_w_per_m_k": 0.95, "at_high_temperature_w_per_m_k": 1.1}, "thermodynamics": {"method": "Our harmonic sums over the same r²SCAN+rVV10 modes of our DFT code, at constant volume.", "known_error": "They weren't checked against measurements. They leave out anharmonicity, expansion, the glass transition and the configurational entropy.", "heat_capacity_j_per_g_k": {"100 K": 0.255, "150 K": 0.39, "200 K": 0.501, "250 K": 0.594, "300 K": 0.672, "400 K": 0.789, "500 K": 0.869, "600 K": 0.923}, "vibrational_entropy_at_300_k_j_per_k_and_mole_of_atoms": 15.4, "zero_point_energy_mev_per_atom": 98.9}, "vibrations": {"method": "Our sums over the same harmonic r²SCAN+rVV10 modes and Allen–Feldman diffusivities of our DFT code, with the cells pooled. A participation ratio is 1 where all atoms share a mode's energy equally.", "known_error": "They weren't checked against measurements. In four cells of various glasses, VASP's wavenumbers agreed within about 5 cm⁻¹ (root mean square). So small a cell describes the lowest band poorly, and overstates a localised mode's participation ratio.", "columns": ["per cent of the modes", "their mean diffusivity in mm²/s", "per cent of the conductivity at 300 K", "their mean participation ratio at Γ", "per cent of the infrared intensity at Γ, by the Born charges of every cell"], "by_wavenumber_per_cm": {"0 to 100": [7.3, 0.831, 22.0, 0.43, 0.1], "100 to 200": [12.7, 0.675, 29.9, 0.48, 0.5], "200 to 300": [12.4, 0.459, 18.5, 0.44, 1.7], "300 to 400": [12.8, 0.331, 12.3, 0.43, 5.1], "400 to 500": [10.6, 0.271, 7.3, 0.43, 9.2], "500 to 600": [6.3, 0.222, 2.9, 0.31, 3.9], "600 to 700": [5.9, 0.213, 2.2, 0.27, 4.6], "700 to 800": [6.3, 0.228, 1.9, 0.25, 5.8], "800 to 900": [5.1, 0.111, 0.6, 0.15, 9.2], "900 to 1000": [5.7, 0.161, 0.7, 0.16, 22.3], "1000 to 1100": [7.0, 0.223, 0.9, 0.19, 22.7], "1100 to 1200": [5.6, 0.247, 0.6, 0.16, 8.8], "1200 to 1300": [1.1, 0.162, 0.1, 0.06, 1.7], "1300 to 1400": [1.1, 0.083, 0.0, 0.03, 3.7], "1400 to 1500": [0.2, 0.08, 0.0, 0.02, 0.7]}}, "dielectric_response": {"method": "Perturbation theory in r²SCAN+rVV10 by our DFT code, on a shifted 2×2×2 mesh, with the ions' part from the harmonic modes at Γ. One soft mode can dominate that part in a cell, so these are medians over every cell.", "known_error": "These weren't themselves checked against measurements. In 356 oxide cells both constants were a median 2% above those of a method in VASP, whose static constant erred by about 25% against measured oxides. That one was 1.6 to 1.8 times too high for five of nine films with much La or Zr, and only 0.4 to 0.6 of the four highest measured constants, those of Nb₂O₅, SrTa₂O₆, LaLuO₃ and a bismuth borate.", "electronic_dielectric_constant": 2.53, "static_dielectric_constant": 5.31, "mean_born_charges_e": {"B": 2.33, "O": -1.77, "Si": 3.4, "Ti": 3.77, "Zr": 4.32}}, "run_times": ["r²SCAN+rVV10 relaxation, perturbation theory with a field and Allen–Feldman sums in our DFT code, 6 runs (98 to 101 atoms): 443 to 506 s each on 16 vCPUs (AMD EPYC)."]}